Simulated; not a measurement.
{"formula": "BaSn2F6", "space_group": "C2/c", "property": "electric field gradients and quadrupole couplings", "method": {"name": "r²SCAN", "program": "dft", "known_error": "In our tests on 74 crystals, 83 quadrupole couplings of various elements lay typically 10% from the measured ones, and within 25% four times in five, though small ones can be far off."}, "notes": ["The gradients are for atoms at rest. Vzz is the tensor's principal value of largest size. A coupling is the size of eQVzz/h, for the isotope's tabulated quadrupole moment Q (Stone, IAEA, INDC(NDS)-0833, 2021). A site's number counts its element's sites in the structure's order.", "Spin–orbit coupling is left out, which can move the gradients at and beside Sn. In our tests it moved some heavy elements' by next to nothing, and Bi's in Bi₂Se₃ by over half.", "The remaining notes are on the crystal's structure and ground state.", "The gap of a halide in r²SCAN is typically 25 to 35% too narrow, by our tests."], "caution": "Some of these results are doubtful; see the notes after them.", "values": {"sites": {"Ba": {"Vzz_1e21_V_per_m2": -6.98, "asymmetry": 0.94, "Vzz_axis": "at 53° to its shortest bond (to F)", "isotope": "137Ba", "quadrupole_coupling_size_MHz": 39.9, "highest_NQR_line_MHz": 22.7}, "Sn": {"Vzz_1e21_V_per_m2": -26.8, "asymmetry": 0.09}, "F1": {"Vzz_1e21_V_per_m2": 7.31, "asymmetry": 0.22}, "F2": {"Vzz_1e21_V_per_m2": 6.26, "asymmetry": 0.2}, "F3": {"Vzz_1e21_V_per_m2": 6.98, "asymmetry": 0.19}}}, "structure": {"cell": {"a": 11.934, "b": 8.185, "c": 8.412, "beta": 126.37}, "sites": [["Ba", "4e", 0, 0.1396, 0.25], ["Sn", "8f", 0.1615, 0.4064, 0.7434], ["F", "8f", 0.0866, 0.3648, 0.1184], ["F", "8f", 0.14, 0.0066, 0.6082], ["F", "8f", 0.1941, 0.3821, 0.5268]], "relaxed_in": "r²SCAN", "starting_structure": "a calculated one from the Alexandria database"}, "ground_state": {"method": "r²SCAN", "program": "dft", "energy_above_hull_meV_per_atom": 0, "magnetic_order": "none"}, "notes_on_the_results": {"notes": ["Where the asymmetry is near 1, Vzz's sign and axis say little."]}, "run_times": {"this_property": ["r²SCAN single point with electric field gradients (18 atoms, 5×5×5 k-mesh): 10 s on 16 vCPUs (AMD EPYC)."]}}